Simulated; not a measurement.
{"formula": "Sr2Pt2Ag", "space_group": "Immm", "property": "optical response and colour of a metal", "method": {"name": "r²SCAN", "program": "dft", "known_error": "In our tests on 21 metals, its reflectance near 633 nm missed the measured one by 4 percentage points in the median, but by 19 to 28 in copper, TiN and AuAl₂, and in an earlier test by 38 in VN."}, "notes": ["The spectrum is that of independent particles, without local fields or spin–orbit coupling. The free electrons' damping isn't calculated, but taken as 0.1 eV. The transitions between bands are smeared by 0.1 eV, and their lifetimes, which would smooth peaks and dips, are left out.", "A reflectance is a flat surface's at normal incidence, and the colour is that of its mirror reflection in daylight. They and ε are means over polarisations. The film is free-standing and has that mean ε, and the sunlight is AM1.5G. The sphere is far smaller than the wavelength, and a value for a range is a mean over photon energy.", "r²SCAN puts the filled d bands of Ag too high, so any transitions from them begin too low, in a true metal by some tenths of an eV.", "The lowest plasmon is taken as the first energy at which ε₁ rises through zero with an ε₂ under 2, or under 5 if that zero is sharp. The strongest peak of energy loss can lie far higher."], "structure": {"cell": {"a": 4.625, "b": 5.772, "c": 8.994}, "sites": [["Sr", "4i", 0, 0, 0.3012], ["Pt", "4g", 0, 0.2669, 0], ["Ag", "2b", 0, 0.5, 0.5]], "relaxed_in": "r²SCAN", "starting_structure": "a calculated one from the Alexandria database"}, "values": {"unscreened_plasma_energy_of_free_electrons_eV": 4.2, "least_unscreened_plasma_energy_over_polarisations_eV": 3.33, "polarisation_of_plasmon_and_onset": "along b", "lowest_plasmon_eV": 7.21, "interband_onset_eV": null, "reflectance_percent": {"450 nm": 41, "550 nm": 45, "633 nm": 43, "650 nm": 43}, "permittivity_at_633_nm": {"ε1": 1.3, "ε2": 13}, "interband_ε2": {"0.5 eV": 16, "0.75 eV": 16, "1 eV": 23, "1.25 eV": 12, "1.5 eV": 11, "2 eV": 13, "3 eV": 8.7, "5 eV": 5.4}, "colour_CIELAB": {"L*": 72, "a*": -2, "b*": 3, "C*": 3}, "sunlight_absorbed_by_an_opaque_piece_percent": 52, "daylight_through_a_10_nm_film_percent": 36, "width_of_hyperbolic_range_eV": 0.0, "absorption_of_a_small_sphere_in_water_um2_per_um3": {"400 to 700 nm": 18, "700 to 1350 nm": 9.2}, "mean_interband_ε2_from_800_to_2500_nm": 15}, "ground_state": {"method": "r²SCAN", "program": "dft", "energy_above_hull_meV_per_atom": 0, "magnetic_order": "none"}, "notes_on_the_results": {"notes": ["The free electrons' plasma energy is 4.20 eV (3.9 along a, 5.2 along b and 3.3 along c). The plasmon is given for light polarised along b, where the crystal conducts best. With the transitions between bands, the lowest plasmon lies at 7.21 eV, where that polarisation's ε₁ rises through zero and ε₂, with the free electrons' part, is 1.9. By axis, the lowest plasmons are: 7.06 eV (a zero at 1.29 eV is too damped) along a, 7.21 eV along b and none under 8 eV (a zero at 1.24 eV is too damped) along c.", "Up to 8 eV, the mean ε₂ of the transitions between bands has local peaks of 24 at 1.0 eV and 13 at 1.8 eV. For light polarised along b, the ε₂ of the transitions between bands is already over 1 at 0.3 eV, the lowest energy that is looked at, so no onset is given. A clear window, in which it stays under 1 just above the plasmon, is looked for only where the plasmon lies under 5 eV.", "At 633 nm, by axis, ε is 0.45 + 18i along a, −1.9 + 15i along b and 5.2 + 5.3i along c. Depending on the polarisation, it reflects 52% along a, 52% along b and 25% along c, a contrast of 27 points.", "The absorption of a small sphere of it in water has no strong, clear peak between 0.5 and 5 eV, but rises to 100 μm² per μm³ by 5 eV. The sphere's plasmon needs ε₁ near −3.5 and a small ε₂.", "From 1.25 eV to 4.71 eV, ε₁ is negative for one polarisation and positive for another, and that is the widest of several such stretches. But to count as hyperbolic it has to be larger in size than ε₂ in both, and no such range is 0.05 eV wide. Within that stretch it comes nearest at 4.36 eV, where ε is −2.9 + 6.4i along a, −3.1 + 5.0i along b and 7.5 + 12i along c."]}, "run_times": {"this_property": ["r²SCAN single point with independent-particle optics (5 atoms, 576 k-points, 288-point k-mesh for the optics, 93 bands, k·p interpolation between the k-points): 73 s on 4 vCPUs (AMD EPYC)."]}}